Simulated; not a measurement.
{"formula": "CsMgSb", "space_group": "P4/nmm", "property": "band gap", "method": {"name": "HSE06, without phonons or spin–orbit coupling, but for the values that name the coupling", "program": "dft", "known_error": "In our tests on 150 semiconductors to which it gave 1 to 4 eV, HSE06 missed the measured gap by 0.3 eV on average, and was up to about 1 eV too narrow in ionic ones."}, "notes": ["The change that spin–orbit coupling makes to the gap is from HSE06 made self-consistent with it.", "In our tests on 16 gaps under 4 eV, HSE06 with the coupling was 0.2 eV narrower than measured on average, and it can be 1 eV narrower in an ionic crystal."], "structure": {"origin_choice": 2, "cell": {"a": 4.909, "c": 8.886}, "sites": [["Cs", "2c", 0.25, 0.25, 0.3595], ["Mg", "2a", 0.75, 0.25, 0], ["Sb", "2c", 0.25, 0.25, 0.8207]], "relaxed_in": "r²SCAN+rVV10", "starting_structure": "a calculated one, made by putting other elements into a structure from the Materials Project or the Crystallography Open Database and relaxing it with the learned potential PET-OMat"}, "values": {"band_gap_eV": 1.34, "gap_type": "indirect", "valence_top_at": "Z", "conduction_bottom_at": "Γ", "least_direct_gap_eV": 1.43, "least_direct_gap_at": "Γ", "band_gap_with_spin_orbit_eV": 1.11, "least_direct_gap_with_spin_orbit_eV": 1.21}, "ground_state": {"method": "r²SCAN+rVV10", "program": "dft", "energy_above_hull_meV_per_atom": 0, "band_gap_eV": 1.12, "band_gap_with_spin_orbit_eV": 0.92, "magnetic_order": "none"}, "run_times": {"this_property": ["HSE06 single point with band energies, 2 runs (6 atoms, bands at 1 k-point): 13 s (18 k-points) and 14 s (64 k-points) on 16 vCPUs (Intel Xeon).", "HSE06+SOC single point with band energies (6 atoms, 18 k-points, bands at 1 k-point): 32 s on 16 vCPUs (Intel Xeon).", "Together these used 16 vCPU-minutes."]}}